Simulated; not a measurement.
{"formula": "Ag2FeCrO4", "space_group": "P-3m1", "property": "refractive index and optical absorption", "method": {"name": "r²SCAN+U by independent particles, moved to HSE06's gap, without excitons, local fields, phonons or spin–orbit coupling", "program": "dft", "known_error": "We have no test on magnets, and in our tests on 54 other crystals with direct gaps over 1.2 eV, it missed the refractive index measured below the gap by 3% on average."}, "notes": ["In a magnet one shift for all transitions is crude, and those within an ion's own shell, which colour many such crystals, are missing. Its magnetic order, with its orbitals, has less symmetry than the given structure, and so adds to any difference between polarisations. Domains, or warmth, would average that part out.", "The onsets share the error of HSE06's gap. In our tests on 44 magnetic insulators of 3d metals, HSE06 missed the measured gap, mostly an edge of absorption, by 0.7 eV on average, and was usually too wide.", "The remaining notes are on the crystal's structure and ground state.", "In our tests on oxides, the gap in r²SCAN with a U missed measured ones by 0.5 eV on average, and was about as often too wide as too narrow.", "r²SCAN+U can choose the wrong magnetic order, or give one to a crystal that really has none."], "caution": "Some of these results are doubtful; see the notes after them.", "structure": {"cell": {"a": 3.021, "c": 12.394}, "sites": [["Ag", "2d", "1/3", "2/3", 0.2517], ["Fe", "1a", 0, 0, 0], ["Cr", "1b", 0, 0, 0.5], ["O", "2d", "1/3", "2/3", 0.0831], ["O", "2d", "1/3", "2/3", 0.4207]], "relaxed_in": "r²SCAN+U (U = 2.5 eV on Fe and 1 eV on Cr)", "starting_structure": "a calculated one from the Open Quantum Materials Database"}, "values": {"refractive_index_at_long_wavelengths": 2.45, "electronic_permittivity": 6.02, "refractive_index_at_589_nm": 2.62, "refractive_index_at_589_nm_by_polarisation": {"across c": 2.66, "along c": 2.55}, "birefringence_at_long_wavelengths": 0.094, "birefringence_at_589_nm": 0.113, "abbe_number": null, "onset_of_direct_absorption_at_1_per_μm_eV": 2.85, "onset_above_band_gap_eV": 0.38, "onset_of_direct_absorption_at_10_per_μm_eV": 3.2, "direct_absorption_at_589_nm_per_μm": 0, "efficiency_of_an_ideal_solar_cell_0.5_μm_thick_by_direct_absorption_percent": 5.6}, "ground_state": {"method": "r²SCAN+U", "program": "dft", "energy_above_hull_meV_per_atom": 2, "magnetic_order": "ferrimagnetic", "kind_of_order_is_decided_in_this_method": false}, "notes_on_the_results": {"notes": ["Every transition is moved up by 0.98 eV, which makes the least direct gap 2.71 eV, as in HSE06. The band gap in HSE06 is 2.47 eV, and without a phonon or the flip of a spin nothing is absorbed between the two.", "The transition across r²SCAN+U's least direct gap is weak: its Kane energy 2|p|²/m is 0.01 eV, as a mean over polarisations. The first transition at that point whose mean Kane energy is 1 eV or more lies 1.69 eV higher.", "Some polarisation reaches 1 per μm at 2.83 eV, and at 2.98 eV all of them do, a spread of 0.15 eV. By axis, it is first reached at 2.83 eV across c and 2.97 eV along c.", "Up to 10 eV, the mean ε₂, smoothed by 0.1 eV, has a peak of 8.9 at 5.5 eV.", "The mean index rises by 0.1645 from 656 to 486 nm, for an Abbe number of 9.9, which doesn't count, since the crystal absorbs at or near those wavelengths.", "Sunlight (AM1.5G) offers 6.6 mA/cm² above the band gap of 2.47 eV, of which a film 500 nm thick on a mirror, with no reflection at its front, absorbs 2.8 by direct transitions. With only the radiative loss of a perfect absorber with that gap, a film's efficiency would be 5.6%.", "The order of its spins splits polarisations that the given structure makes alike, so the spread of the onsets is unsure, and the birefringence may owe something to that order.", "The remaining notes are on the crystal's structure and ground state.", "The magnetic order is undecided, since the lowest states are too close to rank with confidence.", "The gap depends on the order: in r²SCAN+U and on the same k-points, another state, with a net moment of 2.0 μB per formula unit, has a gap that is 0.09 eV wider."]}, "run_times": {"this_property": ["HSE06 single point with band energies (32 atoms, 16 k-points, bands at 7 k-points, spin-polarised): 3.9 min on 16 vCPUs (Intel Xeon).", "r²SCAN+U single point with independent-particle optics (32 atoms, 144 k-points, 318 bands, k·p interpolation between the k-points, spin-polarised): 4.4 min on 16 vCPUs (AMD EPYC).", "r²SCAN+U single point with independent-particle optics (32 atoms, 144 k-points, 1 k-point for the optics, 84 empty bands, spin-polarised): 2.0 min on 16 vCPUs (AMD EPYC).", "Together these used 2.8 vCPU-hours."]}}